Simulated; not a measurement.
{"formula": "SrPdZnSn2", "space_group": "P4/nmm", "property": "orbital make-up of the electronic states", "method": {"name": "r²SCAN, with Löwdin's projections of the states", "program": "our DFT code", "known_error": "In our tests on 61 crystals, our DFT code and VASP agreed within 0.05 eV on a centre and 1 point on a share nine times in ten, but another choice of orbitals often changes a share by 10 to 60% of itself, and typically moves a centre by 0.1 eV, or by 0.3 for an early metal's d and 0.7 for a metal's p."}, "notes": ["Our DFT code projects the states on free atoms' orbitals, made orthogonal by Löwdin's method, and our own script averages over energy, so counts and shares are approximate.", "A shell's centre is the mean energy of the middle 80% of its filled states, over all its element's atoms, and its marks are the means around their 10% and 90% points. Its count includes its share of the bonds, so a formally empty shell has one too.", "In our tests against measurement (in arXiv:1505.05245 and arXiv:2007.11150), r²SCAN put the d states of Zn and Cd 1.6 to 3.2 eV too high.", "Energies are from the Fermi level, and states are counted down to −12 eV, or −17 for Zn 3d, Sn 5s and Sn 5p. A shell may have gaps between its marks, so its centre is a mean and needn't be a level. Weight in a distant band can pull a mark far out, and the centre too.", "Densities of states are of both spins, and are converged to about 5%, except beside narrow peaks and in dips. Those at the Fermi level are averaged over about 0.1 eV, so beside a steep edge they take in its tail.", "The rest of the states lies in shells that aren't named, such as most elements' outer s, or in no orbital, as between the atoms. Most metals' empty p shells aren't projected on, so their neighbours' counts and shares take in part of that weight.", "The empty d shell of Sr is projected on for the shares, and not for the counts.", "The d shell of Sr is wide enough to take in part of the neighbours' states, so its weight at the Fermi level can be too high.", "These states are calculated without spin–orbit coupling, which would split Sn 5p."], "structure": {"origin_choice": 2, "cell": {"a": 4.564, "c": 11.359}, "sites": [["Sr", "2c", 0.25, 0.25, 0.2482], ["Pd", "2c", 0.25, 0.25, 0.6283], ["Zn", "2a", 0.75, 0.25, 0], ["Sn", "2b", 0.75, 0.25, 0.5], ["Sn", "2c", 0.25, 0.25, 0.8621]], "relaxed_in": "r²SCAN", "starting_structure": "a calculated one from the Open Quantum Materials Database"}, "values": {"filled_shells": {"Pd 4d": {"electrons_per_atom": 9.4, "centre_eV": -3.38, "lower_mark_eV": -4.6, "upper_mark_eV": -2.0}, "Zn 3d": {"electrons_per_atom": 10.0, "centre_eV": -7.52, "lower_mark_eV": -7.9, "upper_mark_eV": -7.2}, "Sn 5s": {"electrons_per_atom": 1.6, "centre_eV": -7.49, "lower_mark_eV": -9.5, "upper_mark_eV": -2.5}, "Sn 5p": {"electrons_per_atom": 3.3, "centre_eV": -2.64, "lower_mark_eV": -5.7, "upper_mark_eV": -0.5}}, "states_at_the_fermi_level_per_eV_per_atom": 0.36, "mean_states_per_eV_per_atom_in_ranges_from_the_fermi_level": {"−1.5 to 0 eV": 0.47, "−0.3 to 0 eV": 0.38, "0 to 0.3 eV": 0.33, "0 to 1.5 eV": 0.29}, "shares_at_the_fermi_level_percent": {"Sn 5p": 51, "Sr 4d": 16, "Pd 4d": 14, "Sn 5s": 8, "Zn 3d": 1, "the rest": 11}, "states_at_the_fermi_level_per_eV_per_atom_of_its_element": {"Sr 4d": 0.28, "Pd 4d": 0.25, "Zn 3d": 0.009, "Sn 5s": 0.069, "Sn 5p": 0.46}}, "ground_state": {"method": "r²SCAN", "program": "our DFT code", "energy_above_hull_meV_per_atom": 8, "magnetic_order": "none"}, "notes_on_the_results": {"notes": ["Within 1.5 eV of the Fermi level the density of states, per eV and atom and averaged over about 0.1 eV, is highest (0.55) at −1.15 eV. Within 1.5 eV of the Fermi level it is lowest (0.13) at +1.45 eV."]}, "run_times": {"this_property": ["Our DFT code, r²SCAN single point with density of states, 2 runs (10 atoms, 192 k-points, 1,350-point k-mesh for the density of states): 19 to 21 s each on 16 vCPUs (AMD EPYC).", "Of these, the runs added for the analysis of the shells (methods run: r²SCAN) used 5.6 vCPU-minutes.", "Of these, the runs added for the analysis of the Fermi level (methods run: r²SCAN) used 5.1 vCPU-minutes.", "A calculation may also rest on runs that weren't added for it."]}}